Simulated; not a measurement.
{"material": "GeSe on SnS₂", "family": "stacked monolayers of unlike semiconductors", "design": {"first": "SnS2", "second": "GeSe"}, "what": "The band offsets of one monolayer on another. The barrier for an electron is the second sheet's conduction edge less the first's, and for a hole the first's valence edge less the second's. Where a sheet's two faces are of different elements, the one named last faces the other sheet. A polar sheet's free structure may be given either way up. No sheet's stability was tested. Structures are Cartesian, in Å.", "method": "Each free sheet is relaxed in r²SCAN+rVV10 within its structure type, after a rough relaxation in PBEsol. Its band edges against the vacuum are HSE06's, with r²SCAN's shift by spin–orbit coupling. A slightly strained common cell, relaxed in r²SCAN+rVV10, adds the dipole that joining makes. It stands for a twisted or incommensurate stack, on which the spacing and binding depend. The sheets' mixing of states and screening of each other are left out, as are excitons, and an alloy is one ordered cell. All is in VASP, without spin polarisation.", "check_against_measurements": {"summary": "No barrier for electrons was scored against a measurement in this family. Five between dichalcogenides of Mo, W or Pt were missed by 0.07 eV on average (Baranowski 2017, Li 2021, Catanzaro 2023, Zhao 2024, Zhang 2025). The one that was found for another sheet, from MoS₂ into BN, is converted from two measurements for holes that disagree (Xing 2020, Huberich 2026), and the calculation is 1.3 eV under their mean. The barrier for holes failed its check, mostly through doubtful measurements that it missed by up to 2.8 eV, as from WSe₂ into SnS₂ (Zribi 2019). It was 0.4 to 0.5 eV too small into BN from three dichalcogenides (Ulstrup 2019, Sushko 2020, Magorrian 2022), and 0.4 too large from MoSe₂ into PbI₂ (Xiao 2020). From WS₂ into GaS it is 0.97 eV, against 0.58 for stoichiometric GaS and 0.92 for a sulphur-poor film (Lu 2021). The least change below is a guess from those misses. No binding energy was checked.", "properties": {"barrier for electrons": {"bar": "unchecked", "least_change_taken_as_resolved": "0.6 eV"}}, "failed": {"barrier for holes": "an error in a change of 1.12 eV, against a bar of 0.35 and 1.07 for predicting no change, mostly through three doubtful measurements among nine"}}, "caution": "Some of these results are doubtful; see the notes after them.", "first": {"name": "SnS2", "formula": "SnS2", "structure_type": "octahedra, like CdI₂", "edges_against_the_facing_vacuum_eV": {"r2SCAN": {"valence": -7.094, "conduction": -5.125}, "HSE06": {"valence": -7.396, "conduction": -4.936}, "HSE06_with_spin_orbit_shift": {"valence": -7.391, "conduction": -4.934}}, "edges_in_this_cell's_zone": ["0.28 Å⁻¹ from Γ", "M"], "gap_eV": 2.457, "least_direct_gap_eV": 2.74, "vacuum_rise_from_far_to_facing_side_eV": 0.0, "before_relaxing": {"symbols": ["S", "Sn", "S"], "cell": [[3.4892, 0.0, 0.0], [-1.7446, 3.021736, 0.0], [0.0, 0.0, 16.753491]], "positions": [[-0.0, 2.014491, 7.0], [0.0, 0.0, 8.376745], [1.7446, 1.007245, 9.753491]]}, "relaxed": {"symbols": ["S", "Sn", "S"], "cell": [[3.656027, 0.0, 0.0], [-1.828014, 3.166213, 0.0], [0.0, 0.0, 16.933342]], "positions": [[-0.0, 2.110808, 7.0], [-0.0, 0.0, 8.466671], [1.828014, 1.055404, 9.933342]]}}, "second": {"name": "GeSe", "formula": "GeSe", "structure_type": "puckered, like black phosphorus", "edges_against_the_facing_vacuum_eV": {"r2SCAN": {"valence": -4.908, "conduction": -3.314}, "HSE06": {"valence": -5.065, "conduction": -3.193}, "HSE06_with_spin_orbit_shift": {"valence": -5.048, "conduction": -3.229}}, "edges_in_this_cell's_zone": ["0.55 Å⁻¹ from Γ", "0.65 Å⁻¹ from Γ"], "gap_eV": 1.819, "least_direct_gap_eV": 2.076, "vacuum_rise_from_far_to_facing_side_eV": -0.0, "before_relaxing": {"symbols": ["Ge", "Se", "Ge", "Se"], "cell": [[3.96, 0.0, 0.0], [0.0, 4.368, 0.0], [0.0, 0.0, 16.544]], "positions": [[0.0, 0.17472, 9.544], [1.98, 2.00928, 9.544], [1.98, 2.35872, 7.0], [0.0, -0.17472, 7.0]]}, "relaxed": {"symbols": ["Ge", "Se", "Ge", "Se"], "cell": [[3.786147, 0.0, 0.0], [0.0, 4.580577, 0.0], [0.0, 0.0, 16.58345]], "positions": [[0.0, 0.279277, 9.58345], [1.893074, 2.011011, 9.462981], [1.893074, 2.569566, 7.0], [0.0, 4.3013, 7.120468]]}}, "alignment": "type II, with electrons in SnS₂ and holes in GeSe, 0.52 eV apart", "barriers_from_first_into_second_eV": {"electron": 1.298, "hole": -1.936}, "stack": {"principal_strains": [[0.018, -0.0176], [0.0186, -0.017]], "spacing_A": 3.273, "rigid_binding_meV_per_A2": 16.98, "rise_of_second_sheet_by_the_dipole_eV": -0.406, "before_relaxing": {"symbols": ["S", "Sn", "S", "S", "Sn", "S", "S", "Sn", "S", "S", "Sn", "S", "S", "Sn", "S", "S", "Sn", "S", "S", "Sn", "S", "S", "Sn", "S", "S", "Sn", "S", "S", "Sn", "S", "S", "Sn", "S", "S", "Sn", "S", "Ge", "Se", "Ge", "Se", "Ge", "Se", "Ge", "Se", "Ge", "Se", "Ge", "Se", "Ge", "Se", "Ge", "Se", "Ge", "Se", "Ge", "Se", "Ge", "Se", "Ge", "Se", "Ge", "Se", "Ge", "Se", "Ge", "Se", "Ge", "Se"], "cell": [[7.443312, 0.0, 0.0], [3e-06, 18.662844, 0.0], [0.0, 0.0, 23.278792]], "positions": [[3.721657, 2.07365, 7.0], [5.582484, 3.110474, 8.466671], [3.721656, 4.147299, 9.933342], [1.860831, 17.62602, 7.0], [3.721656, 0.0, 8.466671], [1.860828, 1.036825, 9.933342], [3.721657, 8.294598, 7.0], [5.582485, 9.331422, 8.466671], [3.721657, 10.368247, 9.933342], [1.860829, 5.184124, 7.0], [3.721657, 6.220948, 8.466671], [1.860829, 7.257773, 9.933342], [1e-06, 2.07365, 7.0], [1.860828, 3.110474, 8.466671], [1e-06, 4.147299, 9.933342], [5.582487, 17.62602, 7.0], [0.0, 0.0, 8.466671], [5.582484, 1.036825, 9.933342], [3.721658, 14.515546, 7.0], [5.582486, 15.55237, 8.466671], [3.721658, 16.589195, 9.933342], [1.86083, 11.405072, 7.0], [3.721658, 12.441896, 8.466671], [1.86083, 13.478721, 9.933342], [2e-06, 8.294598, 7.0], [1.860829, 9.331422, 8.466671], [1e-06, 10.368247, 9.933342], [5.582485, 5.184124, 7.0], [1e-06, 6.220948, 8.466671], [5.582485, 7.257773, 9.933342], [2e-06, 14.515546, 7.0], [1.86083, 15.55237, 8.466671], [2e-06, 16.589195, 9.933342], [5.582486, 11.405072, 7.0], [2e-06, 12.441896, 8.466671], [5.582486, 13.478721, 9.933342], [0.31, 0.454468, 13.695342], [2.170829, 2.218387, 13.815811], [2.170829, 2.787324, 16.278792], [0.310001, 4.551243, 16.158324], [0.310001, 5.120179, 13.695342], [2.170829, 6.884098, 13.815811], [2.170829, 7.453034, 16.278792], [0.310001, 9.216954, 16.158324], [0.310001, 9.785889, 13.695342], [2.17083, 11.549809, 13.815811], [2.17083, 12.118745, 16.278792], [0.310002, 13.882665, 16.158324], [0.310002, 14.4516, 13.695342], [2.170831, 16.21552, 13.815811], [2.170831, 16.784456, 16.278792], [0.310003, 18.548376, 16.158324], [4.031656, 0.454468, 13.695342], [5.892485, 2.218387, 13.815811], [5.892485, 2.787324, 16.278792], [4.031657, 4.551243, 16.158324], [4.031657, 5.120179, 13.695342], [5.892485, 6.884098, 13.815811], [5.892485, 7.453034, 16.278792], [4.031657, 9.216954, 16.158324], [4.031657, 9.785889, 13.695342], [5.892486, 11.549809, 13.815811], [5.892486, 12.118745, 16.278792], [4.031658, 13.882665, 16.158324], [4.031658, 14.4516, 13.695342], [5.892487, 16.21552, 13.815811], [5.892487, 16.784456, 16.278792], [4.031658, 18.548376, 16.158324]]}, "relaxed": {"symbols": ["S", "Sn", "S", "S", "Sn", "S", "S", "Sn", "S", "S", "Sn", "S", "S", "Sn", "S", "S", "Sn", "S", "S", "Sn", "S", "S", "Sn", "S", "S", "Sn", "S", "S", "Sn", "S", "S", "Sn", "S", "S", "Sn", "S", "Ge", "Se", "Ge", "Se", "Ge", "Se", "Ge", "Se", "Ge", "Se", "Ge", "Se", "Ge", "Se", "Ge", "Se", "Ge", "Se", "Ge", "Se", "Ge", "Se", "Ge", "Se", "Ge", "Se", "Ge", "Se", "Ge", "Se", "Ge", "Se"], "cell": [[7.443312, 0.0, 0.0], [3e-06, 18.662844, 0.0], [0.0, 0.0, 22.877919]], "positions": [[3.720909, 2.078504, 7.014676], [5.578047, 3.106202, 8.478676], [3.707192, 4.140667, 9.947827], [1.863705, 17.628606, 7.010349], [3.723068, 18.655919, 8.47553], [1.859371, 1.020601, 9.953029], [3.71075, 8.311475, 7.000262], [5.576454, 9.336185, 8.467251], [3.720134, 10.369487, 9.950324], [1.855807, 5.184462, 7.0], [3.713491, 6.220378, 8.457835], [1.846774, 7.252947, 9.92704], [-0.000751, 2.078497, 7.014677], [1.856397, 3.106201, 8.478669], [7.428847, 4.140659, 9.947826], [5.585328, 17.628625, 7.010323], [0.001425, 18.655867, 8.475566], [5.581014, 1.020599, 9.953024], [3.722503, 14.524304, 7.015962], [5.585055, 15.552695, 8.486113], [3.731041, 16.583566, 9.958653], [1.857117, 11.420963, 7.016697], [3.721162, 12.452888, 8.484935], [1.868897, 13.477996, 9.966724], [7.432406, 8.311481, 7.000261], [1.854799, 9.336179, 8.467255], [7.441792, 10.369467, 9.950351], [5.57746, 5.184462, 7.000001], [7.435154, 6.220376, 8.457855], [5.568423, 7.252945, 9.927044], [7.443998, 14.52426, 7.015738], [1.863694, 15.552614, 8.486233], [0.009368, 16.583542, 9.958588], [5.578782, 11.420966, 7.016698], [7.442803, 12.452974, 8.484945], [5.590519, 13.478021, 9.966692], [0.311571, 0.482399, 13.204958], [2.171977, 2.23746, 13.353091], [2.172781, 2.789011, 15.826203], [0.31126, 4.528033, 15.725768], [0.325427, 5.139874, 13.256558], [2.186259, 6.883094, 13.420206], [2.18043, 7.466604, 15.877919], [0.315763, 9.206428, 15.721462], [0.317533, 9.771693, 13.229828], [2.175055, 11.528626, 13.315695], [2.172929, 12.107178, 15.786898], [0.309913, 13.853486, 15.673643], [0.304859, 14.467424, 13.204927], [2.161864, 16.213071, 13.338902], [2.169038, 16.791441, 15.798716], [0.305829, 18.536255, 15.673683], [4.033211, 0.482411, 13.204882], [5.893647, 2.237474, 13.353076], [5.894435, 2.788994, 15.826201], [4.032927, 4.528033, 15.725768], [4.047101, 5.1399, 13.256581], [5.907896, 6.883072, 13.420205], [5.902078, 7.466638, 15.877853], [4.037421, 9.206424, 15.721474], [4.0392, 9.7716, 13.229794], [5.896726, 11.52863, 13.31568], [5.894614, 12.106976, 15.786547], [4.031555, 13.853491, 15.673716], [4.026534, 14.467443, 13.204983], [5.883489, 16.213088, 13.338906], [5.890675, 16.791446, 15.7986], [4.027496, 18.536263, 15.673657]]}}, "notes_on_the_results": {"warnings": ["Whatever its alignment is said to be, the junction has next to no gap, by HSE06's or r²SCAN's edges or at the k-points of the strained stack. Electrons can then cross between the sheets, which the stack's coarse k-mesh counts badly, so the dipole, the barriers and the type of alignment are unreliable."]}, "run_times": ["r²SCAN+rVV10 relaxation of a free sheet in VASP, on 9×9 k-points (3 atoms): 256 s on 16 vCPUs (AMD EPYC).", "r²SCAN and HSE06 bands of a free sheet in VASP, on 18×18 k-points (3 atoms): 174 s on 16 vCPUs (Intel Xeon).", "r²SCAN bands of a free sheet with spin–orbit coupling in VASP, on 36×36 k-points (3 atoms): 240 s on 16 vCPUs (Intel Xeon).", "r²SCAN+rVV10 relaxation of a free sheet in VASP, on 8×8 k-points (4 atoms): 1,366 s on 16 vCPUs (AMD EPYC).", "r²SCAN and HSE06 bands of a free sheet in VASP, on 12×10 k-points (4 atoms): 320 s on 16 vCPUs (AMD EPYC).", "r²SCAN bands of a free sheet with spin–orbit coupling in VASP, on 36×30 k-points (4 atoms): 1,749 s on 16 vCPUs (AMD EPYC).", "r²SCAN+rVV10 search for the stack's spacing in VASP, on 3×2 k-points (68 atoms): 1,948 s on 60 vCPUs (AMD EPYC).", "r²SCAN+rVV10 relaxation of the stack in VASP, on 3×2 k-points, 2 runs (68 atoms): 706 to 2,443 s each on 60 vCPUs (AMD EPYC).", "r²SCAN+rVV10 energy and dipole of the stack in VASP, on 3×2 k-points (68 atoms): 756 s on 60 vCPUs (AMD EPYC).", "r²SCAN+rVV10 energy and dipole of the stack's lower sheet in VASP, on 3×2 k-points (36 atoms): 1,659 s on 60 vCPUs (AMD EPYC).", "r²SCAN+rVV10 energy and dipole of the stack's upper sheet in VASP, on 3×2 k-points (32 atoms): 292 s on 60 vCPUs (Intel Xeon)."]}